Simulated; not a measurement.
{"material": "monolayer BiOI on Pd(111)", "family": "contacts to monolayer semiconductors", "design": {"channel": "BiOI", "contact": "Pd", "face": null}, "system": "monolayer BiOI on Pd(111)", "channel": "BiOI", "contact": "Pd", "contact_structure": "fcc", "contact_face": "(111)", "method": "One unstrained sheet on a slab of the contact, relaxed in r²SCAN+rVV10 by our DFT code, with 0.1 eV of Gaussian smearing, from a structure that the learned potential PET-MAD had chosen and relaxed. The Fermi level and the electrostatic potential are from r²SCAN+rVV10 single points in our DFT code. The work of separation is from r²SCAN+rVV10 single points on the whole and its two parts, in our DFT code. The free sheet's HSE06 band edges, from our DFT code, with spin–orbit shifts from HSE06 runs with and without the coupling in our DFT code, are placed by the electrostatic potential at the sheet's innermost atoms. The values are the cells' weighted mean. The check against measurements used spin–orbit shifts from r²SCAN+rVV10 in VASP, and wasn't repeated with the shifts that are used here.", "check_against_measurements": {"summary": "Against published spectra of 18 monolayers on clean conductors (such as those of Bruix et al.), hole barriers were 0.20 eV off (root mean square, and 0.64 at worst), and the change from one channel to another 0.13 eV off, while three monolayer transistors' electron barriers (Xing et al. and Liu et al.) were 0.16 to 0.63 eV under the calculated ones. The change from one contact to another is much less sure: in those spectra it was 0.23 eV off, no better than predicting no change (0.20), and in devices, mostly of thicker flakes that were calculated as one sheet, it was 0.34 eV off against 0.42, a gain that rests on one laboratory's series, with only 5 of 14 large calculated changes measured at half their size or more. One more measured contact gave no result, as its relaxation didn't settle. A later comparison, with one spectrum each of MoSSe, WSSe, PtTe₂, phosphorene, arsenene and PbI₂ (such as that of Sakano et al.), was worse: their hole barriers were 0.38 eV off (0.73 for phosphorene), and a change of channel 0.41 eV, against 0.73 for predicting none. Beyond those, only the dichalcogenides of Mo and W, PtSe₂, InSe and GaSe were compared. The other properties, the metallic compounds and most of the other contacts weren't.", "properties": {"electron barrier": {"bar": "missed, with an error of 0.23 eV in a change of contact in spectra, against 0.20 for predicting no change, though it met the bar in devices and, over all the spectra, for a change of channel", "least_change_taken_as_resolved": "0.45 eV"}, "hole barrier": {"bar": "missed, with an error of 0.23 eV in a change of contact in spectra, against 0.20 for predicting no change, though it met the bar in devices and, over all the spectra, for a change of channel", "least_change_taken_as_resolved": "0.45 eV"}}, "failed": {"a barrier's change between two contacts, against spectra": "an error in a change of 0.23 eV, against a bar of 0.40 and 0.20 for predicting no change, though it beat that against devices"}}, "limits": "This is an ideal, clean and static contact to an undoped sheet, unlike a metal that is evaporated straight onto one. The free sheet's edges are moved rigidly, which leaves out the contact's screening of the gap and the mixing of their states. Barriers read from transistors can be far lower. Only pure Fe, Co and Ni have spin, and no charge density wave is looked for, though a contact's free top layer can relax into one. The sheet can shift one thin slab's work function by up to about 0.3 eV.", "caution": "Some of these results are doubtful; see the notes after them.", "definitions": "The electron barrier is the sheet's conduction edge less the Fermi level, and the hole barrier the Fermi level less its valence edge. The spacing is between the two facing planes of atoms. The work of separation parts the two without letting either relax.", "free_sheet": {"structure": "matlockite type", "lattice_A": [3.984, 3.984], "ionisation_energy_eV": 6.767, "electron_affinity_eV": 4.824}, "values": {"electron_barrier_eV": -0.328, "hole_barrier_eV": 2.271, "work_function_of_slab_underside_eV": 5.32, "vacuum_level_change_on_adding_sheet_eV": -0.789, "rigid_work_of_separation_J_per_m2": 0.888, "spacing_between_outer_planes_A": 2.468}, "cells": [{"contact_thickness": "4 planes", "contact_strains": [0.0245, -0.0142], "area_A2": 79.38, "weight": 0.5, "values": {"electron_barrier_eV": -0.308, "hole_barrier_eV": 2.251, "work_function_of_slab_underside_eV": 5.341, "vacuum_level_change_on_adding_sheet_eV": -0.795, "rigid_work_of_separation_J_per_m2": 0.86, "spacing_between_outer_planes_A": 2.481}, "largest_force_eV_per_A": 0.028, "structure_from_learned_potential": {"cell_A": [[3.984, 3.984, 0.0], [-11.953, 7.969, 0.0], [0.0, 0.0, 29.549]], "symbols": ["Bi", "I", "Bi", "O", "O", "I", "Bi", "I", "Bi", "O", "O", "I", "Bi", "I", "Bi", "O", "O", "I", "Bi", "I", "Bi", "O", "O", "I", "Bi", "I", "Bi", "O", "O", "I", "Pd", "Pd", "Pd", "Pd", "Pd", "Pd", "Pd", "Pd", "Pd", "Pd", "Pd", "Pd", "Pd", "Pd", "Pd", "Pd", "Pd", "Pd", "Pd", "Pd", "Pd", "Pd", "Pd", "Pd", "Pd", "Pd", "Pd", "Pd", "Pd", "Pd", "Pd", "Pd", "Pd", "Pd", "Pd", "Pd", "Pd", "Pd", "Pd", "Pd", "Pd", "Pd", "Pd", "Pd", "Pd", "Pd", "Pd", "Pd"], "positions_A": [[-14.331, 16.298, 20.672], [-12.34, 18.285, 22.537], [-12.327, 18.275, 18.24], [-14.332, 18.284, 19.416], [-12.327, 16.29, 19.441], [-14.316, 16.283, 16.36], [-10.331, 12.298, 20.674], [-8.337, 14.282, 22.538], [-8.354, 14.303, 18.24], [-10.336, 14.298, 19.444], [-8.341, 12.295, 19.415], [-10.348, 12.316, 16.358], [-10.339, 16.291, 20.689], [-8.346, 18.276, 22.549], [-8.347, 18.28, 18.249], [-10.34, 18.277, 19.442], [-8.349, 16.286, 19.441], [-10.333, 16.291, 16.199], [-6.358, 8.324, 20.653], [-4.366, 10.31, 22.528], [-4.367, 10.314, 18.206], [-6.355, 10.312, 19.399], [-4.368, 8.327, 19.414], [-6.341, 8.31, 16.165], [-6.352, 12.303, 20.654], [-4.357, 14.286, 22.53], [-4.362, 14.294, 18.208], [-6.346, 14.289, 19.417], [-4.363, 12.304, 19.396], [-6.372, 12.328, 16.147], [-7.347, 9.337, 13.762], [-4.682, 8.661, 13.768], [-9.319, 7.324, 13.759], [-6.67, 6.672, 13.767], [-4.021, 6.011, 13.737], [-1.372, 5.354, 13.777], [1.277, 4.694, 13.738], [-6.01, 4.015, 13.741], [-3.369, 3.357, 13.774], [-0.702, 2.69, 13.733], [1.953, 2.037, 13.765], [-0.05, 0.034, 13.765], [-6.862, 10.847, 11.493], [-8.19, 6.198, 11.493], [-8.854, 8.854, 11.493], [-6.198, 8.19, 11.493], [-3.542, 7.526, 11.493], [-0.885, 6.862, 11.493], [-2.214, 2.214, 11.493], [-5.534, 5.534, 11.493], [-2.878, 4.87, 11.493], [-0.221, 4.206, 11.493], [2.435, 3.542, 11.493], [0.443, 1.55, 11.493], [-10.404, 8.412, 9.26], [-7.748, 7.748, 9.26], [-8.412, 10.404, 9.26], [-5.755, 9.74, 9.26], [-7.084, 5.091, 9.26], [-4.427, 4.427, 9.26], [-1.771, 3.763, 9.26], [-5.091, 7.084, 9.26], [-2.435, 6.419, 9.26], [0.221, 5.755, 9.26], [-1.107, 1.107, 9.26], [0.885, 3.099, 9.26], [1.992, 1.992, 7.0], [-7.305, 9.297, 7.0], [0.0, 0.0, 7.0], [-9.297, 7.305, 7.0], [-6.641, 6.641, 7.0], [-3.984, 5.977, 7.0], [-1.328, 5.313, 7.0], [-4.648, 8.633, 7.0], [-5.977, 3.984, 7.0], [-3.32, 3.32, 7.0], [-0.664, 2.656, 7.0], [1.328, 4.648, 7.0]]}, "structure_after_dft": {"cell_A": [[3.984, 3.984, 0.0], [-11.953, 7.969, 0.0], [0.0, 0.0, 29.549]], "symbols": ["Bi", "I", "Bi", "O", "O", "I", "Bi", "I", "Bi", "O", "O", "I", "Bi", "I", "Bi", "O", "O", "I", "Bi", "I", "Bi", "O", "O", "I", "Bi", "I", "Bi", "O", "O", "I", "Pd", "Pd", "Pd", "Pd", "Pd", "Pd", "Pd", "Pd", "Pd", "Pd", "Pd", "Pd", "Pd", "Pd", "Pd", "Pd", "Pd", "Pd", "Pd", "Pd", "Pd", "Pd", "Pd", "Pd", "Pd", "Pd", "Pd", "Pd", "Pd", "Pd", "Pd", "Pd", "Pd", "Pd", "Pd", "Pd", "Pd", "Pd", "Pd", "Pd", "Pd", "Pd", "Pd", "Pd", "Pd", "Pd", "Pd", "Pd"], "positions_A": [[-14.328, 16.293, 20.605], [-12.338, 18.289, 22.447], [-12.328, 18.279, 18.164], [-14.331, 18.287, 19.366], [-12.33, 16.291, 19.388], [-14.322, 16.287, 16.349], [-10.336, 12.302, 20.604], [-8.341, 14.292, 22.446], [-8.352, 14.303, 18.164], [-10.338, 14.3, 19.387], [-8.342, 12.299, 19.364], [-10.344, 12.309, 16.345], [-10.34, 16.29, 20.618], [-8.346, 18.281, 22.456], [-8.347, 18.283, 18.174], [-10.339, 18.28, 19.388], [-8.35, 16.29, 19.388], [-10.337, 16.289, 16.23], [-6.355, 8.321, 20.597], [-4.364, 10.315, 22.443], [-4.368, 10.319, 18.146], [-6.356, 10.314, 19.361], [-4.368, 8.329, 19.366], [-6.334, 8.3, 16.202], [-6.356, 12.306, 20.597], [-4.363, 14.298, 22.443], [-4.356, 14.292, 18.146], [-6.348, 14.292, 19.363], [-4.364, 12.307, 19.361], [-6.38, 12.331, 16.181], [-7.354, 9.342, 13.786], [-4.691, 8.67, 13.792], [-9.33, 7.334, 13.782], [-6.682, 6.68, 13.792], [-4.032, 6.021, 13.764], [-1.374, 5.364, 13.796], [1.278, 4.695, 13.757], [-6.025, 4.029, 13.755], [-3.376, 3.363, 13.794], [-0.707, 2.695, 13.764], [1.949, 2.045, 13.791], [-0.057, 0.04, 13.79], [-6.862, 10.847, 11.522], [-8.19, 6.198, 11.522], [-8.854, 8.854, 11.522], [-6.198, 8.19, 11.522], [-3.542, 7.526, 11.522], [-0.885, 6.862, 11.522], [-2.214, 2.214, 11.522], [-5.534, 5.534, 11.522], [-2.878, 4.87, 11.522], [-0.221, 4.206, 11.522], [2.435, 3.542, 11.522], [0.443, 1.55, 11.522], [-10.404, 8.412, 9.293], [-7.748, 7.748, 9.293], [-8.412, 10.404, 9.293], [-5.755, 9.74, 9.293], [-7.084, 5.091, 9.293], [-4.427, 4.427, 9.293], [-1.771, 3.763, 9.293], [-5.091, 7.084, 9.293], [-2.435, 6.419, 9.293], [0.221, 5.755, 9.293], [-1.107, 1.107, 9.293], [0.885, 3.099, 9.293], [1.992, 1.992, 7.04], [-7.305, 9.297, 7.04], [0.0, 0.0, 7.04], [-9.297, 7.305, 7.04], [-6.641, 6.641, 7.04], [-3.984, 5.977, 7.04], [-1.328, 5.313, 7.04], [-4.648, 8.633, 7.04], [-5.977, 3.984, 7.04], [-3.32, 3.32, 7.04], [-0.664, 2.656, 7.04], [1.328, 4.648, 7.04]]}}, {"contact_thickness": "5 planes", "contact_strains": [0.0245, -0.0142], "area_A2": 79.38, "weight": 0.5, "values": {"electron_barrier_eV": -0.347, "hole_barrier_eV": 2.29, "work_function_of_slab_underside_eV": 5.299, "vacuum_level_change_on_adding_sheet_eV": -0.783, "rigid_work_of_separation_J_per_m2": 0.916, "spacing_between_outer_planes_A": 2.455}, "largest_force_eV_per_A": 0.037, "structure_from_learned_potential": {"cell_A": [[3.984, 3.984, 0.0], [-11.953, 7.969, 0.0], [0.0, 0.0, 31.796]], "symbols": ["Bi", "I", "Bi", "O", "O", "I", "Bi", "I", "Bi", "O", "O", "I", "Bi", "I", "Bi", "O", "O", "I", "Bi", "I", "Bi", "O", "O", "I", "Bi", "I", "Bi", "O", "O", "I", "Pd", "Pd", "Pd", "Pd", "Pd", "Pd", "Pd", "Pd", "Pd", "Pd", "Pd", "Pd", "Pd", "Pd", "Pd", "Pd", "Pd", "Pd", "Pd", "Pd", "Pd", "Pd", "Pd", "Pd", "Pd", "Pd", "Pd", "Pd", "Pd", "Pd", "Pd", "Pd", "Pd", "Pd", "Pd", "Pd", "Pd", "Pd", "Pd", "Pd", "Pd", "Pd", "Pd", "Pd", "Pd", "Pd", "Pd", "Pd", "Pd", "Pd", "Pd", "Pd", "Pd", "Pd", "Pd", "Pd", "Pd", "Pd", "Pd", "Pd"], "positions_A": [[-9.871, 13.808, 22.928], [-7.882, 15.799, 24.796], [-7.884, 15.802, 20.484], [-9.874, 15.797, 21.681], [-7.886, 13.81, 21.68], [-9.863, 13.805, 18.429], [-5.893, 9.83, 22.926], [-3.896, 11.813, 24.795], [-3.892, 11.81, 20.48], [-5.884, 11.81, 21.68], [-3.898, 9.822, 21.674], [-5.894, 9.833, 18.399], [-5.888, 13.809, 22.922], [-3.896, 15.798, 24.796], [-3.899, 15.801, 20.488], [-5.891, 15.805, 21.682], [-3.891, 13.803, 21.679], [-5.888, 13.805, 18.633], [-1.904, 5.841, 22.925], [0.086, 7.831, 24.794], [0.088, 7.83, 20.489], [-1.907, 7.832, 21.679], [0.091, 5.839, 21.679], [-1.911, 5.844, 18.568], [-1.904, 9.825, 22.926], [0.089, 11.812, 24.794], [0.081, 11.82, 20.486], [-1.904, 11.816, 21.677], [0.086, 9.825, 21.677], [-1.899, 9.815, 18.481], [-7.363, 9.342, 16.027], [-4.681, 8.664, 16.019], [-9.342, 7.359, 16.029], [-6.689, 6.69, 16.004], [-4.025, 6.014, 16.008], [-1.365, 5.35, 15.997], [1.277, 4.692, 16.025], [-6.011, 4.027, 16.005], [-3.364, 3.366, 16.0], [-0.709, 2.704, 16.032], [1.941, 2.043, 15.993], [-0.043, 0.044, 15.985], [-6.862, 10.847, 13.743], [-8.19, 6.198, 13.743], [-8.854, 8.854, 13.743], [-6.198, 8.19, 13.743], [-3.542, 7.526, 13.743], [-0.885, 6.862, 13.743], [-2.214, 2.214, 13.743], [-5.534, 5.534, 13.743], [-2.878, 4.87, 13.743], [-0.221, 4.206, 13.743], [2.435, 3.542, 13.743], [0.443, 1.55, 13.743], [-10.404, 8.412, 11.502], [-7.748, 7.748, 11.502], [-8.412, 10.404, 11.502], [-5.755, 9.74, 11.502], [-7.084, 5.091, 11.502], [-4.427, 4.427, 11.502], [-1.771, 3.763, 11.502], [-5.091, 7.084, 11.502], [-2.435, 6.419, 11.502], [0.221, 5.755, 11.502], [-1.107, 1.107, 11.502], [0.885, 3.099, 11.502], [1.992, 1.992, 9.263], [-7.305, 9.297, 9.263], [0.0, 0.0, 9.263], [-9.297, 7.305, 9.263], [-6.641, 6.641, 9.263], [-3.984, 5.977, 9.263], [-1.328, 5.313, 9.263], [-4.648, 8.633, 9.263], [-5.977, 3.984, 9.263], [-3.32, 3.32, 9.263], [-0.664, 2.656, 9.263], [1.328, 4.648, 9.263], [2.435, 3.542, 7.0], [-6.862, 10.847, 7.0], [0.443, 1.55, 7.0], [-8.854, 8.854, 7.0], [-6.198, 8.19, 7.0], [-3.542, 7.526, 7.0], [-0.885, 6.862, 7.0], [-8.19, 6.198, 7.0], [-5.534, 5.534, 7.0], [-2.878, 4.87, 7.0], [-0.221, 4.206, 7.0], [-2.214, 2.214, 7.0]]}, "structure_after_dft": {"cell_A": [[3.984, 3.984, 0.0], [-11.953, 7.969, 0.0], [0.0, 0.0, 31.796]], "symbols": ["Bi", "I", "Bi", "O", "O", "I", "Bi", "I", "Bi", "O", "O", "I", "Bi", "I", "Bi", "O", "O", "I", "Bi", "I", "Bi", "O", "O", "I", "Bi", "I", "Bi", "O", "O", "I", "Pd", "Pd", "Pd", "Pd", "Pd", "Pd", "Pd", "Pd", "Pd", "Pd", "Pd", "Pd", "Pd", "Pd", "Pd", "Pd", "Pd", "Pd", "Pd", "Pd", "Pd", "Pd", "Pd", "Pd", "Pd", "Pd", "Pd", "Pd", "Pd", "Pd", "Pd", "Pd", "Pd", "Pd", "Pd", "Pd", "Pd", "Pd", "Pd", "Pd", "Pd", "Pd", "Pd", "Pd", "Pd", "Pd", "Pd", "Pd", "Pd", "Pd", "Pd", "Pd", "Pd", "Pd", "Pd", "Pd", "Pd", "Pd", "Pd", "Pd"], "positions_A": [[-9.854, 13.782, 22.858], [-7.865, 15.776, 24.704], [-7.876, 15.79, 20.41], [-9.86, 15.779, 21.633], [-7.873, 13.789, 21.617], [-9.862, 13.794, 18.448], [-5.883, 9.807, 22.828], [-3.887, 11.794, 24.684], [-3.876, 11.784, 20.378], [-5.868, 11.788, 21.593], [-3.888, 9.798, 21.594], [-5.889, 9.811, 18.391], [-5.872, 13.784, 22.83], [-3.876, 15.771, 24.686], [-3.891, 15.787, 20.385], [-5.876, 15.786, 21.618], [-3.878, 13.779, 21.59], [-5.883, 13.796, 18.602], [-1.896, 5.82, 22.857], [0.091, 7.817, 24.698], [0.101, 7.804, 20.416], [-1.904, 7.81, 21.611], [0.1, 5.816, 21.634], [-1.902, 5.816, 18.565], [-1.9, 9.802, 22.841], [0.092, 11.797, 24.69], [0.092, 11.792, 20.388], [-1.899, 11.792, 21.598], [0.094, 9.805, 21.612], [-1.869, 9.749, 18.453], [-7.367, 9.338, 16.045], [-4.678, 8.661, 16.046], [-9.341, 7.36, 16.049], [-6.689, 6.691, 16.029], [-4.027, 6.014, 16.051], [-1.377, 5.356, 16.021], [1.271, 4.687, 16.05], [-6.015, 4.028, 16.045], [-3.373, 3.363, 16.029], [-0.712, 2.702, 16.052], [1.941, 2.042, 16.007], [-0.042, 0.041, 16.022], [-6.862, 10.847, 13.776], [-8.19, 6.198, 13.776], [-8.854, 8.854, 13.776], [-6.198, 8.19, 13.776], [-3.542, 7.526, 13.776], [-0.885, 6.862, 13.776], [-2.214, 2.214, 13.776], [-5.534, 5.534, 13.776], [-2.878, 4.87, 13.776], [-0.221, 4.206, 13.776], [2.435, 3.542, 13.776], [0.443, 1.55, 13.776], [-10.404, 8.412, 11.543], [-7.748, 7.748, 11.543], [-8.412, 10.404, 11.543], [-5.755, 9.74, 11.543], [-7.084, 5.091, 11.543], [-4.427, 4.427, 11.543], [-1.771, 3.763, 11.543], [-5.091, 7.084, 11.543], [-2.435, 6.419, 11.543], [0.221, 5.755, 11.543], [-1.107, 1.107, 11.543], [0.885, 3.099, 11.543], [1.992, 1.992, 9.313], [-7.305, 9.297, 9.313], [0.0, 0.0, 9.313], [-9.297, 7.305, 9.313], [-6.641, 6.641, 9.313], [-3.984, 5.977, 9.313], [-1.328, 5.313, 9.313], [-4.648, 8.633, 9.313], [-5.977, 3.984, 9.313], [-3.32, 3.32, 9.313], [-0.664, 2.656, 9.313], [1.328, 4.648, 9.313], [2.435, 3.542, 7.064], [-6.862, 10.847, 7.064], [0.443, 1.55, 7.064], [-8.854, 8.854, 7.064], [-6.198, 8.19, 7.064], [-3.542, 7.526, 7.064], [-0.885, 6.862, 7.064], [-8.19, 6.198, 7.064], [-5.534, 5.534, 7.064], [-2.878, 4.87, 7.064], [-0.221, 4.206, 7.064], [-2.214, 2.214, 7.064]]}}], "notes_on_the_results": {"notes": ["in the slab's own method the sheet's conduction edge lies at −0.17 eV from the Fermi level, so with 0.1 eV of smearing electrons enter that band and hold the Fermi level there; the electron barrier uses HSE06's edge with its spin–orbit shift, which lies at −0.16 eV from that one", "a negative electron barrier means that there is none, and its size is overstated, by up to 0.16 eV, since in the slab's own method, which has no spin–orbit coupling, that band begins to fill so much later", "some of the sheet's atoms lie about a bond's length from the contact's, so mixed states may lie in its gap"]}, "run_times": ["starting structure from the learned potential PET-MAD, 2 runs (78 to 90 atoms): 39 to 53 s each on 16 vCPUs (AMD EPYC).", "r²SCAN+rVV10 relaxation in our DFT code, 2 runs (78 to 90 atoms): 689 to 1,678 s each on 16 vCPUs (Intel Xeon).", "r²SCAN+rVV10 single point in our DFT code, 2 runs (78 to 90 atoms): 281 to 547 s each on 60 vCPUs (Intel Xeon).", "r²SCAN+rVV10 single points on the whole and its two parts in our DFT code, 2 runs (78 to 90 atoms): 291 to 440 s each on 16 vCPUs (AMD EPYC, Intel Xeon).", "HSE06 run on the free sheet of BiOI for its spin–orbit shifts, without the coupling, started from r²SCAN, in our DFT code (6 atoms): 30 s on 16 vCPUs (Intel Xeon).", "HSE06 run on the free sheet of BiOI for its spin–orbit shifts, with the coupling, started from r²SCAN, in our DFT code (6 atoms): 369 s on 16 vCPUs (Intel Xeon)."]}